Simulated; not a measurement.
{"subject": "A step of wet etching: the Si–Ge bond of SiH₃–GeH₃, attacked in water by F⁻ with NH₄⁺, with 3 further water molecules", "context": "The cluster is a free molecule that stands for one site of SiGe, with no lattice to hold it. The etchant is met in ammonium fluoride. Clusters and etchants are crossed systematically, so this needn't be a workable etch, and one step's rate isn't a film's etch rate.", "cluster_smiles": "[SiH3:1][GeH3:2]", "etchant_smiles": "[F-:3].[NH4+]", "numbered_atoms": "1 is the centre, 2 leaves it, and 3 or an atom like it attacks. Protons on N, O, S and halogens are free to move, so the names are of the starting forms.", "total_charge": 0, "method": {"search": "A learned potential (OrbMol-v2), with a correction for the solvent that we fitted to DFT, searched at random for the complexes, intermediates and saddles, with protons passing directly or by way of the other molecules. It kept only paths on which the named etchant breaks the named bond, though a water may bind the centre too, and which leave the cluster's other bonds whole. So an attack by another of the molecules, on another bond or on a capping group may be faster. Most of that search ran on a quicker network that we taught to copy the potential, which then refined the lowest. All structures are closed shells, so no path by way of radicals, or of the solid's own electrons and holes, was searched.", "structures_and_vibrations": "B3LYP-D4 in PySCF, in a C-PCM continuum of water with SMD's radii (but at least 2 Å for metals), then converged the lowest candidates, followed each saddle downhill to both its ends by relaxations in short steps, and gave the vibrations, by differences of its forces. Its basis is def2-SVP on H to F, and def2-TZVP on heavier atoms without the main groups' f functions, with diffuse functions on N, chalcogens and halogens. Every structure, vibration and energy here is from DFT or beyond. ", "energies": "Final energies are single points by PySCF, in the def2-TZVPD basis with density fitting, in SMD's continuum of water at 25 °C, with SMD18's radii for Br and I and at least 2 Å for each metal. Elements past Kr have def2's scalar-relativistic core potentials, and there is no other relativity, no spin–orbit coupling and no counterpoise correction. The second continuum is C-PCM, with 1.2 times the van der Waals radii (1.32 Å for H, and at least 2.4 Å for metals) and no surface tensions. The values in a vacuum are on the same structures. There most ions with two or more negative charges don't bind their last electrons, which only the basis holds in. CCSD(T) is a composite estimate of its basis limit in a vacuum, with ωB97M-V's solvation energy added: Hartree–Fock in quadruple zeta, MP2's correlation extrapolated from triple and quadruple zeta (both by PySCF), and Psi4's DLPNO-CCSD(T) less its local MP2 in triple zeta, with its normal cut-offs, but for a tight one on pairs and looser ones on triples. The bases are jun-cc-pV(n+d)Z for H, B to F and Al to Cl, cc-pwCVnZ for the d block, and aug-cc-pwCVnZ less its highest diffuse shell for the heavier p block, with core potentials from Cu on. The d block's outer cores and the heavier p block's d shells are correlated, and other cores are frozen. On 14 small reactions of ours, the local approximation was 0.014 eV (0.6% of their mean size) from canonical CCSD(T) on average, and at most 0.04 eV (3%), and bound every complex a little too weakly.", "charges_and_bond_orders": "Charges, Wiberg's bond orders (both in intrinsic atomic orbitals) and frontier levels are ωB97M-V's in SMD. Atoms are numbered by their lines in that point's own structure, and angles are in degrees.", "free_energies": "A free energy adds to each method's energy the zero-point and thermal terms of a rigid rotor and harmonic oscillator, with Grimme's free-rotor entropy for soft modes, at 1 mol/L. Each state is the lowest arrangement that was found for it, with no symmetry number or entropy of conformers, so values are for one bond. Changes of conformer and of hydrogen bonds, the moves of protons away from an intermediate's centre or within the reactants' and products' complexes, and a metal's uptake of water are all taken to be fast.", "barriers_and_rates": "The barrier is the largest rise in free energy along the path, from the separate reactants, their complex, or any intermediate that is reached before that rise's top. B3LYP-D4, with estimated thermal terms, judges which minima off the path are so reached. But where such a minimum seemed deep enough to raise the barrier, and its way in lay within about 30 kJ/mol of that top, ωB97M-V at 25 °C settles it for all methods. Every method's barrier is along the path that is lowest by ωB97M-V, which needn't be its own lowest. Rates are Eyring's, with no tunnelling or recrossing. The continuum is that of pure water at 25 °C at every temperature, which is a rough stand-in for a hot or concentrated bath, and its own entropy is counted in the energy. Bringing molecules together costs a gas's entropy here, so a barrier from the separate reactants probably grows too fast with temperature, by roughly 15 kJ/mol in 100 K, and these rates give no reliable activation energy."}, "known_errors": "These calculations missed their check against measurements, in every method. On 31 measured rates of molecules in water, ωB97M-V's barriers are 13 kJ/mol (17%) off on average, which is over a hundredfold in rate. It orders 49 of 53 clearly different pairs of molecules' rates rightly, but its differences are about as far off as the measured ones are large. Against 19 etch rates of Si, Ge and their compounds, each taken as one site's barrier, it's 27 kJ/mol (30%) off, and orders only 16 of 21 clear pairs rightly, so it doesn't predict selectivities. Its 22 activation energies are 30 kJ/mol (51%) too low on average. No molecule tested an oxidation, fluoride's attack on Si, or any bond of Si or Ge but Si–O, and nothing tested HfO₂, ZrO₂, a low-k film or any III–V compound but AlN. For bonds of Ge, ωB97M-V rightly makes SiGe slower than Si in TMAH, but with a barrier 40 kJ/mol (46%) too high. That of Ge in H₂O₂ is 57 (83%) too high, which wrongly makes it slower than Si there, though it really etches far faster. In our own tests, three new searches in place of the one, with an earlier and less thorough way of following them up, moved 102 barriers by 4 kJ/mol (6%) on average, 13 of them by over 10, and by at most 26. Converging and vibrating the structures again in a triple-zeta basis on every atom moved 21 smaller cases' barriers by 1.2 kJ/mol (1.4%) on average, and by at most 4. The forces leave out the grid's response. Adding it, on a finer grid, moved 34 structures' free energies by 0.3 kJ/mol on average (0.4% of a typical barrier), and by at most 3.", "separate_reactants": {"about": "The zero of every level is the cluster alone at 1 mol/L, and the etchant together with its waters at 1 mol/L, each in the continuum. That leaves out the coming together of F⁻ and NH₄⁺ from a dilute bath, whose free energy is −6 kJ/mol by ωB97M-V at 1 mol/L, from three waters round each. The etchant's waters are arranged as in a further search, for forms with fewer hydrogen bonds, whose softer vibrations lower the free energy. ", "cluster": {"centre": "Si1", "centre's_charge": 0.43, "centre's_neighbours": [{"atoms": "Si1–Ge2", "group": "GeH₃, which leaves", "length_ang": 2.39, "bond_order": 1.01, "charge": 0.23}, {"atoms": "Si1–H3", "group": "H", "length_ang": 1.486, "bond_order": 0.96, "charge": -0.13, "angle_from_the_leaving_atom": 110}, {"atoms": "Si1–H4", "group": "H", "length_ang": 1.486, "bond_order": 0.96, "charge": -0.13, "angle_from_the_leaving_atom": 110}, {"atoms": "Si1–H5", "group": "H", "length_ang": 1.486, "bond_order": 0.96, "charge": -0.13, "angle_from_the_leaving_atom": 110}], "highest_filled_eV": -10.049, "lowest_empty_eV": 1.314}, "etchant_with_its_waters": {"molecules": "F⁻ + NH₄⁺ + 3 H₂O", "highest_filled_eV": -11.274, "imaginary_modes_counted_as_real_per_cm": ["50i", "33i", "23i", "15i"]}}, "mechanism": "associative: the centre takes a new group, and the bond breaks afterwards", "lowest_path_found": [{"point": "the reactants' complex", "molecules": "GeSiH₆ + F⁻ + NH₄⁺ + 3 H₂O", "free_energy_at_25_C_kJ_per_mol": {"ωB97M-V": 43.9, "PBE0-D3(BJ)": 38.7, "r²SCAN-D4": 42.4, "LC-ωPBE-D3(BJ)": 44.0, "CCSD(T)": 47.8, "ωB97M-V in C-PCM": 51.0}, "energy_without_thermal_terms_by_ωB97M-V_kJ_per_mol": -24.4, "centre": "Si1", "centre's_charge": 0.43, "centre's_neighbours": [{"atoms": "Si1–Ge2", "group": "GeH₃, which leaves", "length_ang": 2.389, "bond_order": 1.01, "charge": 0.22}, {"atoms": "Si1–H8", "group": "H", "length_ang": 1.487, "bond_order": 0.96, "charge": -0.13, "angle_from_the_leaving_atom": 110}, {"atoms": "Si1–H9", "group": "H", "length_ang": 1.486, "bond_order": 0.96, "charge": -0.13, "angle_from_the_leaving_atom": 110}, {"atoms": "Si1–H10", "group": "H", "length_ang": 1.484, "bond_order": 0.96, "charge": -0.14, "angle_from_the_leaving_atom": 111}]}, {"point": "saddle 1", "what": "Between the two ends of its descents, Si1–F3 forms.", "unstable_mode_per_cm": "112i", "that_mode_mostly_changes": ["Si1–F3"], "free_energy_at_25_C_kJ_per_mol": {"ωB97M-V": 79.1, "PBE0-D3(BJ)": 76.6, "r²SCAN-D4": 77.7, "LC-ωPBE-D3(BJ)": 83.8, "CCSD(T)": 89.1, "ωB97M-V in C-PCM": 72.1}, "energy_without_thermal_terms_by_ωB97M-V_kJ_per_mol": 9.4, "centre": "Si1", "centre's_charge": 0.55, "centre's_neighbours": [{"atoms": "Si1–Ge2", "group": "GeH₃, which leaves", "length_ang": 2.426, "bond_order": 0.92, "charge": 0.13}, {"atoms": "Si1–F3", "group": "F", "length_ang": 2.377, "bond_order": 0.12, "charge": -0.75, "hydrogen_bonds_accepted": 1, "angle_from_the_leaving_atom": 178}, {"atoms": "Si1–H8", "group": "H", "length_ang": 1.479, "bond_order": 0.94, "charge": -0.15, "angle_from_the_leaving_atom": 101}, {"atoms": "Si1–H9", "group": "H", "length_ang": 1.48, "bond_order": 0.95, "charge": -0.14, "angle_from_the_leaving_atom": 103}, {"atoms": "Si1–H10", "group": "H", "length_ang": 1.478, "bond_order": 0.94, "charge": -0.15, "angle_from_the_leaving_atom": 101}]}, {"point": "intermediate 1", "what": "an adduct", "molecules": "GeSiH₆F⁻ + NH₄⁺ + 3 H₂O", "free_energy_at_25_C_kJ_per_mol": {"ωB97M-V": 58.9, "PBE0-D3(BJ)": 58.3, "r²SCAN-D4": 59.0, "LC-ωPBE-D3(BJ)": 71.5, "CCSD(T)": 66.3, "ωB97M-V in C-PCM": 50.7}, "energy_without_thermal_terms_by_ωB97M-V_kJ_per_mol": -12.2, "centre": "Si1", "centre's_charge": 0.72, "centre's_neighbours": [{"atoms": "Si1–Ge2", "group": "GeH₃, which leaves", "length_ang": 2.541, "bond_order": 0.77, "charge": 0.01}, {"atoms": "Si1–F3", "group": "F", "length_ang": 1.837, "bond_order": 0.33, "charge": -0.67, "hydrogen_bonds_accepted": 1, "angle_from_the_leaving_atom": 177}, {"atoms": "Si1–H8", "group": "H", "length_ang": 1.487, "bond_order": 0.9, "charge": -0.19, "angle_from_the_leaving_atom": 90}, {"atoms": "Si1–H9", "group": "H", "length_ang": 1.486, "bond_order": 0.91, "charge": -0.18, "angle_from_the_leaving_atom": 93}, {"atoms": "Si1–H10", "group": "H", "length_ang": 1.488, "bond_order": 0.9, "charge": -0.2, "angle_from_the_leaving_atom": 90}]}, {"point": "held point 1", "what": "No lower saddle was found for this part, in which Si1–Ge2 breaks. In its place this is the structure relaxed with Si1–Ge2 held apart, from which DFT falls to the bonded side when it's let go.", "force_left_on_that_bond_eV_per_ang": 0.12, "free_energy_at_25_C_kJ_per_mol": {"ωB97M-V": 75.1, "PBE0-D3(BJ)": 83.0, "r²SCAN-D4": 82.5, "LC-ωPBE-D3(BJ)": 99.9, "CCSD(T)": 80.2, "ωB97M-V in C-PCM": 67.8}, "energy_without_thermal_terms_by_ωB97M-V_kJ_per_mol": 19.3, "centre": "Si1", "centre's_charge": 1.07, "centre's_neighbours": [{"atoms": "Si1–Ge2", "group": "GeH₃, which leaves", "length_ang": 3.906, "bond_order": 0.06, "charge": -0.39}, {"atoms": "Si1–F3", "group": "F", "length_ang": 1.638, "bond_order": 0.6, "charge": -0.6, "hydrogen_bonds_accepted": 0, "angle_from_the_leaving_atom": 168}, {"atoms": "Si1–H8", "group": "H", "length_ang": 1.476, "bond_order": 0.92, "charge": -0.17, "angle_from_the_leaving_atom": 61}, {"atoms": "Si1–H9", "group": "H", "length_ang": 1.477, "bond_order": 0.92, "charge": -0.16, "angle_from_the_leaving_atom": 80}, {"atoms": "Si1–H10", "group": "H", "length_ang": 1.474, "bond_order": 0.92, "charge": -0.17, "angle_from_the_leaving_atom": 80}]}, {"point": "intermediate 2", "what": "an intermediate with the bond broken and a new group on the centre", "molecules": "SiH₃F + GeH₃⁻ + NH₄⁺ + 3 H₂O", "free_energy_at_25_C_kJ_per_mol": {"ωB97M-V": 74.0, "PBE0-D3(BJ)": 79.1, "r²SCAN-D4": 78.1, "LC-ωPBE-D3(BJ)": 101.1, "CCSD(T)": 82.4, "ωB97M-V in C-PCM": 66.6}, "energy_without_thermal_terms_by_ωB97M-V_kJ_per_mol": 8.2, "centre": "Si1", "centre's_charge": 1.01, "centre's_neighbours": [{"atoms": "Si1–Ge2", "group": "GeH₃, which leaves", "length_ang": 3.549, "bond_order": 0.07, "charge": -0.32}, {"atoms": "Si1–F3", "group": "F", "length_ang": 1.667, "bond_order": 0.54, "charge": -0.61, "hydrogen_bonds_accepted": 1, "angle_from_the_leaving_atom": 162}, {"atoms": "Si1–H8", "group": "H", "length_ang": 1.476, "bond_order": 0.92, "charge": -0.16, "angle_from_the_leaving_atom": 95}, {"atoms": "Si1–H9", "group": "H", "length_ang": 1.473, "bond_order": 0.92, "charge": -0.17, "angle_from_the_leaving_atom": 69}, {"atoms": "Si1–H10", "group": "H", "length_ang": 1.473, "bond_order": 0.92, "charge": -0.17, "angle_from_the_leaving_atom": 70}], "imaginary_modes_counted_as_real_per_cm": ["50i"]}, {"point": "held point 2", "what": "No lower saddle was found for this part, in which Si1–O6 forms. In its place this is the structure relaxed with Si1–O6 held apart, from which DFT falls to the bonded side when it's let go.", "force_left_on_that_bond_eV_per_ang": 0.09, "free_energy_at_25_C_kJ_per_mol": {"ωB97M-V": 78.3, "PBE0-D3(BJ)": 88.0, "r²SCAN-D4": 85.0, "LC-ωPBE-D3(BJ)": 104.8, "CCSD(T)": 84.4, "ωB97M-V in C-PCM": 71.5}, "energy_without_thermal_terms_by_ωB97M-V_kJ_per_mol": 19.9, "centre": "Si1", "centre's_charge": 1.08, "centre's_neighbours": [{"atoms": "Si1–Ge2", "group": "GeH₃, which leaves", "length_ang": 4.023, "bond_order": 0, "charge": -0.38}, {"atoms": "Si1–F3", "group": "F", "length_ang": 1.635, "bond_order": 0.6, "charge": -0.6, "hydrogen_bonds_accepted": 0, "angle_from_the_leaving_atom": 90}, {"atoms": "Si1–O6", "group": "OH₂", "length_ang": 3.367, "bond_order": 0.04, "charge": -0.83, "hydrogen_bonds_accepted": 0, "angle_from_the_leaving_atom": 86}, {"atoms": "Si1–H8", "group": "H", "length_ang": 1.474, "bond_order": 0.92, "charge": -0.17, "angle_from_the_leaving_atom": 51}, {"atoms": "Si1–H9", "group": "H", "length_ang": 1.479, "bond_order": 0.92, "charge": -0.17, "angle_from_the_leaving_atom": 160}, {"atoms": "Si1–H10", "group": "H", "length_ang": 1.472, "bond_order": 0.92, "charge": -0.18, "angle_from_the_leaving_atom": 73}]}, {"point": "intermediate 3", "what": "an intermediate with the bond broken and a new group on the centre", "molecules": "SiH₅OF + GeH₃⁻ + NH₄⁺ + 2 H₂O", "free_energy_at_25_C_kJ_per_mol": {"ωB97M-V": 73.2, "PBE0-D3(BJ)": 84.2, "r²SCAN-D4": 80.5, "LC-ωPBE-D3(BJ)": 99.9, "CCSD(T)": 84.5, "ωB97M-V in C-PCM": 64.2}, "energy_without_thermal_terms_by_ωB97M-V_kJ_per_mol": 6.6, "centre": "Si1", "centre's_charge": 1.05, "centre's_neighbours": [{"atoms": "Si1–Ge2", "group": "GeH₃, which leaves", "length_ang": 4.193, "bond_order": 0, "charge": -0.41}, {"atoms": "Si1–F3", "group": "F", "length_ang": 1.691, "bond_order": 0.5, "charge": -0.65, "hydrogen_bonds_accepted": 0, "angle_from_the_leaving_atom": 91}, {"atoms": "Si1–O6", "group": "OH₂", "length_ang": 2.196, "bond_order": 0.26, "charge": -0.74, "hydrogen_bonds_accepted": 0, "angle_from_the_leaving_atom": 90}, {"atoms": "Si1–H8", "group": "H", "length_ang": 1.476, "bond_order": 0.91, "charge": -0.2, "angle_from_the_leaving_atom": 67}, {"atoms": "Si1–H9", "group": "H", "length_ang": 1.474, "bond_order": 0.91, "charge": -0.19, "angle_from_the_leaving_atom": 54}, {"atoms": "Si1–H10", "group": "H", "length_ang": 1.477, "bond_order": 0.91, "charge": -0.19, "angle_from_the_leaving_atom": 169}]}, {"point": "saddle 2", "what": "Between the two ends of its descents, H19 moves from O5 to Ge2.", "unstable_mode_per_cm": "1102i", "that_mode_mostly_changes": ["O5–H19", "Ge2–H19"], "free_energy_at_25_C_kJ_per_mol": {"ωB97M-V": 85.6, "PBE0-D3(BJ)": 89.6, "r²SCAN-D4": 79.3, "LC-ωPBE-D3(BJ)": 102.8, "CCSD(T)": 97.3, "ωB97M-V in C-PCM": 72.0}, "energy_without_thermal_terms_by_ωB97M-V_kJ_per_mol": 27.2, "centre": "Si1", "centre's_charge": 1.03, "centre's_neighbours": [{"atoms": "Si1–Ge2", "group": "GeH₃, which leaves", "length_ang": 4.321, "bond_order": 0, "charge": -0.15}, {"atoms": "Si1–F3", "group": "F", "length_ang": 1.762, "bond_order": 0.43, "charge": -0.65, "hydrogen_bonds_accepted": 1, "angle_from_the_leaving_atom": 140}, {"atoms": "Si1–O5", "group": "OH₂", "length_ang": 1.961, "bond_order": 0.39, "charge": -0.75, "hydrogen_bonds_accepted": 1, "angle_from_the_leaving_atom": 40}, {"atoms": "Si1–H8", "group": "H", "length_ang": 1.481, "bond_order": 0.91, "charge": -0.2, "angle_from_the_leaving_atom": 127}, {"atoms": "Si1–H9", "group": "H", "length_ang": 1.479, "bond_order": 0.9, "charge": -0.2, "angle_from_the_leaving_atom": 63}, {"atoms": "Si1–H10", "group": "H", "length_ang": 1.48, "bond_order": 0.91, "charge": -0.19, "angle_from_the_leaving_atom": 75}], "other_changing_bonds": [{"atoms": "Ge2–H19", "length_ang": 1.884, "bond_order": 0.51}, {"atoms": "O5–H19", "length_ang": 1.217, "bond_order": 0.41}], "other_imaginary_modes_counted_as_real_per_cm": ["24i"]}, {"point": "the products' complex", "molecules": "SiH₄OF⁻ + GeH₄ + NH₄⁺ + 2 H₂O", "free_energy_at_25_C_kJ_per_mol": {"ωB97M-V": -11.0, "PBE0-D3(BJ)": 3.9, "r²SCAN-D4": -3.1, "LC-ωPBE-D3(BJ)": -1.2, "CCSD(T)": -0.1, "ωB97M-V in C-PCM": -18.2}, "energy_without_thermal_terms_by_ωB97M-V_kJ_per_mol": -78.3, "centre": "Si1", "centre's_charge": 1.07, "centre's_neighbours": [{"atoms": "Si1–Ge2", "group": "GeH₄, which leaves", "length_ang": 4.241, "bond_order": 0, "charge": 0.39}, {"atoms": "Si1–F3", "group": "F", "length_ang": 1.776, "bond_order": 0.42, "charge": -0.7, "hydrogen_bonds_accepted": 0}, {"atoms": "Si1–O5", "group": "OH", "length_ang": 1.858, "bond_order": 0.47, "charge": -0.87, "hydrogen_bonds_accepted": 2}, {"atoms": "Si1–H8", "group": "H", "length_ang": 1.492, "bond_order": 0.89, "charge": -0.23}, {"atoms": "Si1–H9", "group": "H", "length_ang": 1.492, "bond_order": 0.89, "charge": -0.22}, {"atoms": "Si1–H10", "group": "H", "length_ang": 1.487, "bond_order": 0.88, "charge": -0.23}]}], "barrier": {"at_25_C_kJ_per_mol": {"ωB97M-V": 85.6, "PBE0-D3(BJ)": 89.6, "r²SCAN-D4": 85.0, "LC-ωPBE-D3(BJ)": 104.8, "CCSD(T)": 97.3, "ωB97M-V in C-PCM": 72.1}, "range_over_the_methods_kJ_per_mol": 32.7, "that_range_as_percent_of_ωB97M-V's_barrier": 38, "by_ωB97M-V_it_runs": "from the separate reactants to saddle 2", "its_parts_by_ωB97M-V_kJ_per_mol": {"energy_in_a_vacuum": -5.9, "the_continuum": 33.1, "zero_point_energy": 1.8, "thermal_enthalpy": -4.9, "minus_T_times_entropy": 61.4}, "the_same_rise_by_the_structures'_B3LYP-D4_kJ_per_mol": 102.8}, "rates": [{"celsius": 25, "barrier_by_ωB97M-V_kJ_per_mol": 85.6, "log10_of_the_rate_per_second_with_1_mol_per_L_of_etchant_with_its_parts_together": {"ωB97M-V": -2.2, "PBE0-D3(BJ)": -2.9, "r²SCAN-D4": -2.1, "LC-ωPBE-D3(BJ)": -5.6, "CCSD(T)": -4.2, "ωB97M-V in C-PCM": 0.2}}, {"celsius": 80, "barrier_by_ωB97M-V_kJ_per_mol": 96.3, "log10_of_the_rate_per_second_with_1_mol_per_L_of_etchant_with_its_parts_together": {"ωB97M-V": -1.4, "PBE0-D3(BJ)": -2.0, "r²SCAN-D4": -1.1, "LC-ωPBE-D3(BJ)": -4.1, "CCSD(T)": -3.1, "ωB97M-V in C-PCM": 0.6}}], "net_reaction": {"about": "That bond's reaction with the neutral reagent, between separate molecules in the continuum with no explicit water, each at 1 mol/L but for water, which is pure. Against eight measured equilibria, ωB97M-V's net reactions are 28 kJ/mol (109%) too favourable for the four in which HF replaces a borate's OH, and 6 (47%) off on average for the rest. Against the NBS tables (Wagman et al., J. Phys. Chem. Ref. Data 11, Suppl. 2, 1982), ωB97M-V in SMD hydrates a lone HF 14 kJ/mol (43%) too weakly, and a water 4 kJ/mol (16%) too strongly, which by itself makes the side with HF too high.", "smiles": "F + [SiH3][GeH3] >> F[SiH3] + [GeH4]", "free_energy_at_25_C_kJ_per_mol": {"ωB97M-V": -100.3, "PBE0-D3(BJ)": -81.8, "r²SCAN-D4": -96.2, "LC-ωPBE-D3(BJ)": -90.6, "CCSD(T)": -96.5, "ωB97M-V in C-PCM": -101.6}, "energy_without_thermal_terms_by_ωB97M-V_kJ_per_mol": -94.6}, "other_saddles_or_held_points": {"about": "These are the structures' own B3LYP-D4 energies, with no thermal terms, above the reactants' complex. None is on the paths above.", "list": [{"between": ["the products' complex", "intermediate 2"], "is_a_saddle": true, "energy_kJ_per_mol": 85.6, "changing_bonds_ang": ["Ge–H 1.76", "N–H 1.08", "O–H 1.35"]}]}, "starts_in_the_search": 9586, "series": ["Si–GeH₃, with H or GeH₃ on the centre, in which what changes is the number of GeH₃ groups on the centre", "Si–GeH₃, with H or OH on the centre, in which what changes is the number of OH groups on the centre", "Si–GeH₃, with H or F on the centre, in which what changes is the number of F groups on the centre", "MH₃–M′H₃, in which what changes is the elements M and M′", "SiH₃–GeH₃ with each etchant"], "structures_ang": {"the separate cluster": ["Si -0.064 -1.006 -0.659", "Ge 0.063 0.990 0.649", "H -1.444 -1.201 -1.174", "H 0.865 -0.924 -1.816", "H 0.305 -2.189 0.162", "H -0.323 2.220 -0.197", "H 1.495 1.201 1.182", "H -0.896 0.911 1.854"], "the reactants' complex": ["Si -1.039 0.636 -2.417", "Ge 1.307 0.448 -2.005", "F -0.796 -1.686 1.799", "N 1.501 -0.444 1.832", "O -2.020 0.602 1.790", "O 0.254 2.098 1.460", "O -0.810 -2.723 -0.599", "H -1.319 1.909 -3.133", "H -1.506 -0.491 -3.264", "H -1.806 0.632 -1.147", "H 1.815 1.633 -1.158", "H 2.084 0.446 -3.339", "H 1.646 -0.857 -1.256", "H 2.024 -0.558 2.705", "H 1.221 0.554 1.709", "H 0.606 -1.026 1.847", "H 2.093 -0.730 1.044", "H -1.604 -0.307 1.779", "H -2.588 0.629 1.005", "H 0.361 2.317 0.521", "H -0.623 1.640 1.521", "H 0.005 -2.397 -1.008", "H -0.806 -2.326 0.313"], "saddle 1": ["Si -0.354 0.028 1.950", "Ge 0.357 -2.251 2.382", "F -1.037 2.246 1.436", "N 1.687 0.996 -1.529", "O -1.783 -0.208 -1.895", "O 0.570 -1.592 -1.619", "O -0.776 2.184 -1.022", "H 0.836 0.569 1.259", "H -0.602 0.564 3.307", "H -1.556 -0.198 1.119", "H 1.648 -2.371 3.238", "H 0.681 -3.032 1.073", "H -0.697 -3.130 3.110", "H 1.410 -0.015 -1.549", "H 0.818 1.565 -1.367", "H 2.354 1.158 -0.767", "H 2.123 1.258 -2.419", "H -1.492 0.687 -1.586", "H -2.463 -0.480 -1.260", "H 0.592 -2.063 -0.771", "H -0.337 -1.197 -1.677", "H -1.074 3.020 -1.411", "H -0.905 2.262 -0.001"], "intermediate 1": ["Si 1.893 -0.114 0.599", "Ge 1.458 -2.473 1.436", "F 2.122 1.597 -0.028", "N -1.081 0.098 -2.212", "O -1.993 -1.072 0.169", "O -0.225 2.450 -0.887", "O -1.895 1.508 1.126", "H 0.960 0.418 1.628", "H 3.347 -0.196 0.898", "H 1.400 -0.509 -0.747", "H 2.142 -3.679 0.695", "H -0.057 -2.909 1.350", "H 1.770 -2.819 2.937", "H -1.835 0.209 -2.898", "H -0.767 1.033 -1.868", "H -1.422 -0.454 -1.385", "H -0.293 -0.388 -2.652", "H -1.948 -0.200 0.634", "H -1.331 -1.635 0.605", "H 0.702 2.257 -0.599", "H -0.229 3.362 -1.215", "H -1.305 1.923 0.453", "H -1.414 1.593 1.962"], "held point 1": ["Si 0.407 -2.054 1.078", "Ge -0.619 1.549 2.183", "F 1.165 -3.458 0.709", "N 0.835 1.183 -1.328", "O -2.861 -0.165 0.262", "O -1.666 0.208 -2.173", "O 2.885 -0.796 -1.448", "H 1.442 -1.152 1.621", "H -0.624 -2.389 2.080", "H -0.173 -1.551 -0.180", "H 0.606 2.196 1.366", "H 0.219 1.383 3.533", "H -1.251 2.962 2.584", "H 1.571 0.443 -1.366", "H 0.719 1.502 -0.352", "H 1.121 1.979 -1.907", "H -0.080 0.803 -1.676", "H -3.686 0.332 0.378", "H -2.219 0.267 0.889", "H -2.145 0.047 -1.320", "H -1.600 -0.663 -2.592", "H 2.611 -1.682 -1.735", "H 3.343 -0.943 -0.605"], "intermediate 2": ["Si -1.777 1.162 0.536", "Ge -1.248 -1.920 2.213", "F -1.564 2.489 -0.450", "N 0.574 -0.643 -2.321", "O 1.448 -1.475 0.238", "O 2.313 1.154 0.454", "O 1.021 2.082 -1.789", "H -3.121 1.390 1.102", "H -1.679 0.044 -0.417", "H -0.662 1.291 1.490", "H -1.441 -1.719 3.789", "H -2.100 -0.585 1.855", "H -2.523 -2.874 2.050", "H 0.885 -1.077 -1.421", "H -0.413 -0.867 -2.487", "H 0.695 0.397 -2.240", "H 1.137 -1.004 -3.098", "H 0.701 -1.707 0.859", "H 2.106 -2.178 0.353", "H 1.951 1.523 1.274", "H 2.026 0.210 0.454", "H 1.500 1.854 -0.953", "H 0.172 2.453 -1.493"], "held point 2": ["Si -2.190 0.476 1.031", "Ge 0.413 1.945 -1.663", "F -3.357 0.435 -0.114", "N 1.099 -2.228 -0.039", "O 1.865 0.324 0.892", "O 0.367 0.582 3.219", "O -0.715 -1.610 -2.108", "H -1.581 1.818 0.974", "H -2.874 0.236 2.320", "H -1.239 -0.600 0.707", "H -0.393 3.326 -1.617", "H -0.905 1.079 -2.001", "H 0.844 2.094 -3.198", "H 0.598 -2.731 0.702", "H 1.452 -1.316 0.335", "H 0.446 -2.043 -0.839", "H 1.886 -2.802 -0.358", "H 1.524 0.895 0.142", "H 2.811 0.531 0.958", "H 0.224 1.527 3.373", "H 0.918 0.544 2.403", "H -0.765 -0.632 -2.117", "H -0.427 -1.850 -3.003"], "intermediate 3": ["Si -1.092 -1.054 -1.628", "Ge -2.738 1.918 0.829", "F -2.004 -0.514 -2.946", "N 2.016 1.051 0.412", "O 2.719 -1.520 -0.640", "O 0.056 -1.817 0.082", "O -0.152 0.153 1.963", "H -0.219 0.128 -1.483", "H -2.200 -1.227 -0.670", "H -0.510 -2.254 -2.262", "H -2.537 2.343 -0.702", "H -3.374 3.320 1.272", "H -4.151 1.210 0.576", "H 2.762 1.557 0.900", "H 1.248 0.804 1.078", "H 2.392 0.173 -0.004", "H 1.638 1.646 -0.335", "H 2.873 -1.607 -1.594", "H 3.418 -2.045 -0.219", "H -0.034 -1.195 0.847", "H 1.017 -1.817 -0.136", "H -0.167 0.041 2.926", "H -0.961 0.706 1.733"], "saddle 2": ["Si 0.282 1.458 0.410", "Ge -1.480 1.297 -3.532", "F 1.808 1.864 1.193", "N 0.528 -2.109 2.229", "O -1.374 0.875 -0.462", "O -1.196 -1.858 0.012", "O 2.824 -0.454 2.207", "H -0.274 0.896 1.661", "H 0.957 0.591 -0.580", "H -0.014 2.867 0.068", "H -0.267 2.049 -4.206", "H -2.669 2.122 -4.163", "H -1.535 0.024 -4.465", "H -0.017 -1.831 3.053", "H 1.386 -1.509 2.169", "H -0.070 -2.007 1.372", "H 0.805 -3.091 2.337", "H -2.191 1.263 -0.104", "H -1.432 1.050 -1.665", "H -0.835 -2.247 -0.799", "H -1.331 -0.905 -0.204", "H 3.529 -0.767 1.620", "H 2.566 0.424 1.849"], "the products' complex": ["Si -1.474 -1.558 -0.970", "Ge -0.171 2.383 -1.839", "F -2.050 -1.451 -2.646", "N -0.302 0.848 1.814", "O -0.785 -1.616 0.754", "O 2.486 0.700 1.264", "O 1.874 -1.941 0.907", "H -2.720 -0.890 -0.494", "H -1.463 -3.047 -1.062", "H -0.276 -0.755 -1.333", "H -0.398 1.652 -3.172", "H -1.360 2.119 -0.899", "H 1.125 1.877 -1.183", "H -0.804 1.576 1.296", "H -1.285 -2.186 1.358", "H -0.527 0.928 2.811", "H 0.727 0.958 1.669", "H -0.577 -0.112 1.448", "H -0.053 3.897 -2.097", "H 2.627 1.118 0.400", "H 2.361 -0.263 1.065", "H 0.879 -1.886 0.833", "H 2.168 -2.350 0.080"]}, "run_times": ["search by a learned potential (OrbMol-v2) plus a model of solvation, 2 runs (15 to 23 atoms): 397 to 947 s each on 16 vCPUs (AMD EPYC).", "convergence of saddles, with the descents to their ends, by B3LYP-D4 in C-PCM water, in PySCF, 7 runs (23 atoms): 431 to 860 s each on 8 vCPUs (AMD EPYC, Intel Xeon).", "relaxation of the lowest candidates by B3LYP-D4 in C-PCM water, in PySCF, 5 runs (23 atoms): 307 to 859 s each on 8 vCPUs (AMD EPYC, Intel Xeon).", "vibrations by B3LYP-D4 in C-PCM water, in PySCF, 9 runs (23 atoms): 367 to 588 s each on 16 vCPUs (AMD EPYC, Intel Xeon).", "def2-TZVPD single points in PySCF, in four functionals in SMD water, and in ωB97M-V also in C-PCM and a vacuum, 18 runs (2 to 23 atoms): 11 to 1,100 s each on 4 vCPUs (AMD EPYC, Intel Xeon).", "search by a learned potential (OrbMol-v2) plus a model of solvation, 4 runs (2 to 8 atoms): 11 to 20 s each on 4 vCPUs (AMD EPYC).", "relaxation of the lowest candidates by B3LYP-D4 in C-PCM water, in PySCF, 5 runs (2 to 15 atoms): 12 to 152 s each on 4 vCPUs (AMD EPYC).", "vibrations by B3LYP-D4 in C-PCM water, in PySCF, 5 runs (2 to 15 atoms): 7 to 250 s each on 4 vCPUs (AMD EPYC)."]}